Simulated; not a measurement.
{"formula": "RbK2RuO4", "space_group": "I-4", "property": "relaxed structure and formation energy", "method": {"name": "r²SCAN", "program": "dft", "known_error": "On oxides and halides in our tests, it missed measured formation enthalpies by 0.07 eV per atom and volumes by 1% on average. Its competing phases and elements may have used any of our builds. Put on one zero, their energies agreed within 0.13 meV per atom in nine of ten, but about one magnetic run in fifty ended in another state."}, "notes": ["The hull is built from a list of measured and predicted phases of these elements, in the same method. Most of those were relaxed by a learned potential and then loosely by DFT, which in a few left the potential's cell as it was.", "In our tests the cohesive energies of 22 transition metals missed by 0.4 eV per atom on average, and a compound carries its elements' errors in proportion.", "A label such as K1 counts that element's sites, in the structure's order.", "The formation energy is relative to bcc Rb, bcc K, hcp Ru and O₂ molecules.", "Our list of phases has no other structure of this formula, so none was compared.", "Its gap is called direct or indirect in the zone of the magnetic cell, which is twice as large as the crystal's primitive cell and folds its bands.", "The calculation leaves out spin–orbit coupling, which is strong on Ru, and can change or remove the moments, and with them the order and any gap.", "r²SCAN can choose the wrong magnetic order, or give one to a crystal that really has none."], "caution": "Some of these results are doubtful; see the notes after them.", "structure": {"cell": {"a": 6.184, "c": 8.49}, "sites": [["Rb", "2a", 0, 0, 0], ["K", "2b", 0, 0, 0.5], ["K", "2c", 0, 0.5, 0.25], ["Ru", "2d", 0, 0.5, 0.75], ["O", "8g", 0.1825, 0.2965, 0.6695]], "relaxed_in": "r²SCAN", "before_relaxation": {"source": "a calculated one from the Alexandria database", "space_group": "I-4", "cell": {"a": 6.206, "c": 8.965}, "sites": [["Rb", "2a", 0, 0, 0], ["K", "2b", 0, 0, 0.5], ["K", "2c", 0, 0.5, 0.25], ["Ru", "2d", 0, 0.5, 0.75], ["O", "8g", 0.1826, 0.2966, 0.6675]]}}, "values": {"formation_energy_eV_per_atom": -1.393, "energy_above_hull_meV_per_atom": 79, "cohesive_energy_eV_per_atom": 3.91, "band_gap_eV": 0.87, "gap_is_direct": false, "least_direct_gap_eV": 0.91, "density_g_per_cm3": 3.36, "volume_Å3_per_atom": 20.29, "magnetic_order": "antiferromagnetic", "kind_of_order_is_decided_in_this_method": true, "net_moment_μB_per_formula_unit": 0.0, "dimensions_of_bonding": 3, "is_polar": false, "nearest_neighbours_Å": {"Ru–O": 1.82, "K–O": 2.59, "Rb–O": 2.74}, "neighbours": {"Rb": "8 O (4 at 2.74 and 4 at 3.54 Å)", "K1": "4 O at 2.59 Å [KO₄ tetrahedron]", "K2": "4 O at 2.77 Å [KO₄, with angles of 93 and 151°]", "Ru": "4 O at 1.82 Å [RuO₄, with angles of 98 and 136°]", "O": "1 Ru at 1.82 Å, 2 K at 2.59 and 2.77 Å and 2 Rb at 2.74 and 3.54 Å"}, "shortest_distances_of_other_pairs_Å": {"Rb–K": 3.75, "Rb–Ru": 3.75, "K–K": 3.75, "K–Ru": 3.75}, "lowest_mixture_of_other_formulas": [{"formula": "K3RuO4", "space_group": "P-1", "share_of_atoms": 0.667, "formation_energy_eV_per_atom": -1.488, "structure_is_by_analogy": true}, {"formula": "Rb3RuO4", "space_group": "P-1", "share_of_atoms": 0.333, "formation_energy_eV_per_atom": -1.44, "structure_is_by_analogy": true}], "energy_above_that_mixture_meV_per_atom": 79}, "notes_on_the_results": {"notes": ["DFT reaches this structure both by itself and after a learned potential has taken the relaxation's first steps. No distortion of lower symmetry was looked for, except any that an order of spins or orbitals brings, so the crystal may be unstable against one.", "Without a U, the gap in r²SCAN of a compound with moments on an open d shell can be several times too narrow."]}, "run_times": {"relaxation_and_ground_state": ["The learned potential PET-MAD, first guess at the structure, which DFT may not use (8 atoms): 21 s on 4 vCPUs (Intel Xeon).", "r²SCAN single point, 8 runs: from 5 s to 17 s (both of those: 8 atoms, 4×4×4 k-mesh, spin-polarised) on 4 vCPUs, summing to 71 s.", "r²SCAN single point, 3 runs (16 atoms, spin-polarised): from 9 s (64 k-points, light settings) to 19 s (108 k-points) on 16 vCPUs (Intel Xeon), summing to 42 s.", "r²SCAN relaxation (8 atoms, 5×5×5 k-mesh, spin-polarised, 7 steps): 13 s on 16 vCPUs (Intel Xeon).", "r²SCAN relaxation (8 atoms, 4×4×4 k-mesh, spin-polarised, 6 steps): 15 s on 4 vCPUs (Intel Xeon).", "r²SCAN single point with band energies, 2 runs (16 atoms, 108 k-points, spin-polarised): 29 s (bands at 50 k-points) and 65 s (bands at 127 k-points) on 16 vCPUs (Intel Xeon).", "Together these used 47 vCPU-minutes."]}}